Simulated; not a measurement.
{"series": "Films of MgIn (space group P4/mmm) with diffuse faces", "what_changes": "the face and the current's direction", "about": "These values are gathered from the members' own records, and the series may have further members that aren't given here. A pair of members is compared in the methods that have both. The methods disagree on it if two put it in opposite orders, each by more than any stated margin, and it's otherwise too close to tell if one is within that margin. Signs are counted likewise. A percentage is null where the mean size is within the margin. Agreement between methods doesn't show that they're right.", "quantities": [{"quantity": "the resistivity at 10 nm and 295 K, in µΩ cm", "methods_and_checks": ["Plane-wave PAW DFT, on perfect crystals, each at its functional's own 0 K lattice. Each film or square line is a flawless single crystal at 295 K, with the bulk's bands, and with walls that are assumed to scatter every electron diffusely. Grain boundaries, liners, surface states and confinement are left out, so the narrowest widths only show that model's limit. It's solved in the relaxation-time approximation, in which each state takes the transport time of the nearest patch of the Fermi surface in the bulk's full Boltzmann solution for scattering by phonons. A mean is over 192 evenly spread orientations, as for long grains in series. This model passed its lab check on elemental metals' films. With diffuse faces the main method differed from 16 measured rises in resistivity of thin single-crystal films, of 6 elemental metals and nearly all from one laboratory, by 39% on average (12 too low), where our limit for passing is 50%, and gave about half of the one magnet's. It differed from 12 less certain values by a factor of 1.5 on average. An earlier study of this model missed a stricter limit on more films. Lines are unchecked. No compound has a firm check. The indices count a conventional cell whose a, b and c are 3.22, 3.22 and 4.38 Å."], "members": [{"member": "(001), with the current along [100]", "r²SCAN": 7.72, "PBEsol": 7.36, "RPBE": 8.33, "r²SCAN with spin–orbit coupling": 8.1}, {"member": "(001), with the current at right angles to [100]", "r²SCAN": 7.72, "PBEsol": 7.36, "RPBE": 8.33, "r²SCAN with spin–orbit coupling": 8.1}, {"member": "(100), with the current along [010]", "r²SCAN": 7.13, "PBEsol": 7.01, "RPBE": 8.19, "r²SCAN with spin–orbit coupling": 7.46}, {"member": "(100), with the current at right angles to [010]", "r²SCAN": 10.6, "PBEsol": 10.2, "RPBE": 11.4, "r²SCAN with spin–orbit coupling": 10.9}, {"member": "(110), with the current along [001]", "r²SCAN": 9.99, "PBEsol": 9.7, "RPBE": 11.1, "r²SCAN with spin–orbit coupling": 10.3}, {"member": "(110), with the current at right angles to [001]", "r²SCAN": 11.0, "PBEsol": 10.4, "RPBE": 11.4, "r²SCAN with spin–orbit coupling": 11.4}, {"member": "(101), with the current along [010]", "r²SCAN": 7.14, "PBEsol": 6.97, "RPBE": 8.14, "r²SCAN with spin–orbit coupling": 7.48}, {"member": "(101), with the current at right angles to [010]", "r²SCAN": 9.91, "PBEsol": 9.59, "RPBE": 11.0, "r²SCAN with spin–orbit coupling": 10.3}, {"member": "(111), with the current along [1-10]", "r²SCAN": 11.3, "PBEsol": 10.6, "RPBE": 11.4, "r²SCAN with spin–orbit coupling": 11.7}, {"member": "(111), with the current at right angles to [1-10]", "r²SCAN": 9.86, "PBEsol": 9.53, "RPBE": 10.8, "r²SCAN with spin–orbit coupling": 10.2}], "agreement": {"margin": 0.1, "all methods": {"on_each_member's_sign": {"agree": 10, "disagree": 0}, "on_each_pair's_order": {"agree": 37, "disagree": 0, "too_close_to_tell": 8}}, "PBEsol against r²SCAN": {"on_each_member's_sign": {"agree": 10, "disagree": 0}, "on_each_pair's_order": {"agree": 41, "disagree": 0, "too_close_to_tell": 4}, "mean_difference": -0.365, "mean_absolute_difference_as_percent_of_the_mean_size": 4.0, "mean_absolute_difference_in_changes_between_members_as_percent_of_their_mean_size": 10.4}, "RPBE against r²SCAN": {"on_each_member's_sign": {"agree": 10, "disagree": 0}, "on_each_pair's_order": {"agree": 38, "disagree": 0, "too_close_to_tell": 7}, "mean_difference": 0.772, "mean_absolute_difference_as_percent_of_the_mean_size": 8.4, "mean_absolute_difference_in_changes_between_members_as_percent_of_their_mean_size": 20.4}, "r²SCAN with spin–orbit coupling against r²SCAN": {"on_each_member's_sign": {"agree": 10, "disagree": 0}, "on_each_pair's_order": {"agree": 40, "disagree": 0, "too_close_to_tell": 5}, "mean_difference": 0.357, "mean_absolute_difference_as_percent_of_the_mean_size": 3.9, "mean_absolute_difference_in_changes_between_members_as_percent_of_their_mean_size": 2.3}}}]}